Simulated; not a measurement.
{"formula": "RbMgPO4", "space_group": "Pnma", "property": "electronic permittivity and Born charges", "method": {"name": "HSE06 perturbation theory, with the ions held, on the structure from r²SCAN", "program": "dft", "known_error": "In our tests of HSE06 on 19 crystals without moments, the electronic permittivity was typically 2% from the measured one, and at worst 35% too low."}, "notes": ["The indices and the reflectance, at normal incidence, hold well below the gap and above the vibrations, and the polarisability is by Clausius and Mossotti's relation. A single permittivity is a mean over directions, and the single index and the reflectance follow from the mean electronic permittivity. The principal indices are listed lowest first, and the birefringence is their spread.", "Tensors have x along a and y in the plane of a and b, and a Born tensor is that of the atom at its site's listed position, with a row for each direction of the field. An element's sites are numbered in the structure's order.", "The remaining notes are on the crystal's structure and ground state.", "A real form can lie above another if it is made at high pressure or temperature. DFT can also misrank two forms, as r²SCAN puts rutile above anatase, and hcp Co above bcc.", "The gap in r²SCAN is typically 20 to 30% too narrow, by our tests."], "caution": "Some of these results are doubtful; see the notes after them.", "values": {"electronic_permittivity": 2.2, "refractive_index": 1.48, "principal_refractive_indices": [1.48, 1.484, 1.485], "birefringence": 0.004, "reflectance_below_the_gap": 0.038, "electronic_polarisability_Å3_per_formula_unit": 7.86, "electronic_permittivity_tensor": [[2.2, 0, 0], [0, 2.2, 0], [0, 0, 2.19]], "born_charges_e": [{"site": "Rb", "mean": 1.23, "tensor": [[1.24, 0, 0.03], [0, 1.26, 0], [0.06, 0, 1.18]]}, {"site": "Mg", "mean": 2.02, "tensor": [[1.96, 0, 0.11], [0, 2.04, 0], [-0.09, 0, 2.05]]}, {"site": "P", "mean": 3.23, "tensor": [[3.33, 0, 0.12], [0, 3.16, 0], [0.03, 0, 3.19]]}, {"site": "O1", "mean": -1.61, "tensor": [[-2.56, 0, 0.2], [0, -1.14, 0], [0.19, 0, -1.14]]}, {"site": "O2", "mean": -1.63, "tensor": [[-1.36, 0, -0.62], [0, -1.22, 0], [-0.5, 0, -2.31]]}, {"site": "O3", "mean": -1.61, "tensor": [[-1.3, -0.12, -0.08], [-0.12, -2.05, -0.5], [-0.08, -0.5, -1.49]]}]}, "structure": {"cell": {"a": 8.652, "b": 5.536, "c": 9.628}, "sites": [["Rb", "4c", 0.0269, 0.25, 0.1825], ["Mg", "4c", 0.33, 0.25, 0.8971], ["P", "4c", 0.2232, 0.25, 0.56], ["O", "4c", 0.0487, 0.25, 0.5812], ["O", "4c", 0.3091, 0.25, 0.6992], ["O", "8d", 0.2262, 0.5247, -0.023]], "relaxed_in": "r²SCAN", "starting_structure": "a calculated one from the Materials Project"}, "ground_state": {"method": "r²SCAN", "program": "dft", "energy_above_hull_meV_per_atom": 13, "magnetic_order": "none"}, "notes_on_the_results": {"notes": ["The structure's stability wasn't tested in HSE06. In r²SCAN a vibration at Γ is imaginary, at 41i cm⁻¹.", "The remaining notes are on the crystal's structure and ground state.", "The crystal's relaxation moved far from the starting structure.", "The crystal lies 13 meV per atom above another structure of this formula, one from the Materials Project in space group Pna2_1."]}, "run_times": {"this_property": ["HSE06 single point (28 atoms, 8 k-points): 27 s on 16 vCPUs (Intel Xeon).", "HSE06 DFPT permittivity and Born charges with their ground state (28 atoms, 8 k-points, further k-points of its own for the field's response): 70 s on 16 vCPUs (Intel Xeon).", "Together these used 26 vCPU-minutes."]}}